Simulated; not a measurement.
{"formula": "ZnInGaSe2S2", "space_group": "C2", "property": "relaxed structure and formation energy", "method": {"name": "r²SCAN", "program": "dft", "known_error": "On compounds other than oxides and halides in our tests, it missed measured formation enthalpies by 0.06 eV per atom and volumes by 1.6% on average. Its competing phases and elements may have used any of our builds. Put on one zero, their energies agreed within 0.13 meV per atom in nine of ten, but about one magnetic run in fifty ended in another state."}, "notes": ["A learned potential took the relaxation's first steps, and DFT finished it. No distortion of lower symmetry was looked for, except any that an order of spins or orbitals brings, so the crystal may be unstable against one.", "The hull is built from a list of measured and predicted phases of these elements, in the same method. Most of those were relaxed by a learned potential and then loosely by DFT, which in a few left the potential's cell as it was.", "Our list of phases has no other structure of this formula, so none was compared.", "The gap in r²SCAN is typically 20 to 30% too narrow, by our tests."], "values": {"formation_energy_eV_per_atom": -0.807, "energy_above_hull_meV_per_atom": 18, "cohesive_energy_eV_per_atom": 3.33, "band_gap_eV": 2.01, "gap_is_direct": true, "least_direct_gap_eV": 2.01, "density_g_per_cm3": 4.59, "volume_Å3_per_atom": 24.41, "magnetic_order": "none", "dimensions_of_bonding": 3, "is_polar": true, "nearest_neighbours_Å": {"Ga–S": 2.3, "Zn–S": 2.34, "Ga–Se": 2.41, "In–S": 2.49}, "neighbours": {"Zn": "2 S at 2.34 Å and 2 Se at 2.47 Å [ZnS₂Se₂ tetrahedron, angles 103 to 114°]", "In": "2 S at 2.49 Å and 2 Se at 2.59 Å [InS₂Se₂ tetrahedron]", "Ga": "2 S at 2.30 Å and 2 Se at 2.41 Å [GaS₂Se₂ tetrahedron, angles 105 to 117°]", "Se": "1 Ga at 2.41 Å, 1 Zn at 2.47 Å and 1 In at 2.59 Å", "S": "1 Ga at 2.30 Å, 1 Zn at 2.34 Å and 1 In at 2.49 Å"}, "shortest_distances_of_other_pairs_Å": {"Zn–Ga": 3.82, "In–Ga": 3.85, "Zn–In": 3.94}, "lowest_mixture_of_other_formulas": [{"formula": "ZnGa2S4", "space_group": "I-4", "share_of_atoms": 0.5, "formation_energy_eV_per_atom": -0.891, "structure_is_from": "the Materials Project"}, {"formula": "ZnIn2Se4", "space_group": "I-4", "share_of_atoms": 0.5, "formation_energy_eV_per_atom": -0.757, "structure_is_from": "the Materials Project"}], "energy_above_that_mixture_meV_per_atom": 18}, "structure": {"cell": {"a": 7.875, "b": 10.731, "c": 5.643, "beta": 134.23}, "sites": [["Zn", "2a", 0, 0, 0], ["In", "2a", 0, 0.5042, 0], ["Ga", "2b", 0, 0.7602, 0.5], ["Se", "4c", 0.2279, 0.1433, 0.4767], ["S", "4c", 0.2326, 0.8715, 0.9844]], "relaxed_in": "r²SCAN", "before_relaxation": {"source": "a calculated one from the Open Quantum Materials Database", "space_group": "C2", "cell": {"a": 7.906, "b": 10.841, "c": 5.66, "beta": 134.1}, "sites": [["Zn", "2a", 0, 0, 0], ["In", "2a", 0, 0.5029, 0], ["Ga", "2b", 0, 0.76, 0.5], ["Se", "4c", 0.225, 0.1439, 0.4776], ["S", "4c", 0.2353, 0.8696, 0.9902]]}}, "notes_on_the_results": {"notes": ["Through its 2 Se and 2 S, Zn shares corners with 4 In and 4 Ga. Through its 2 Se and 2 S, In shares corners with 4 Zn and 4 Ga. Through its 2 Se and 2 S, Ga shares corners with 4 Zn and 4 In.", "The formation energy is relative to hcp Zn, tetragonal In, α-Ga, trigonal Se and orthorhombic S₈.", "No moments survive from a start with parallel spins.", "The band gap is direct, at Γ."]}, "run_times": {"relaxation_and_ground_state": ["The learned potential PET-MAD, first guess at the structure, which DFT may not use (7 atoms): 17 s on 4 vCPUs (AMD EPYC).", "r²SCAN single point, 2 runs (7 atoms): 17 s (60 k-points, spin-polarised) and 26 s (245 k-points) on 4 vCPUs (AMD EPYC).", "r²SCAN relaxation (7 atoms, 60 k-points, 5 steps): 20 s on 4 vCPUs (AMD EPYC).", "r²SCAN single point with band energies, 2 runs (7 atoms, 60 k-points): 9 s (bands at 5 k-points) and 26 s (bands at 94 k-points) on 4 vCPUs (AMD EPYC).", "Together these used 7.7 vCPU-minutes."]}}